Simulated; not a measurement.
{"what": "Modifying a surface, as before an etch: O replaced by S, on bare MgO(100)", "coverage": "1 exchange in the cell, which is 0.7 per nm², or 1/16 for each (1×1) cell of the unreconstructed face", "series": "The coverage changes, through 1, 4, 8, 12 and 16 in the cell.", "method": "Plane-wave PAW DFT in our DFT code, with a smooth cutoff centred on 570 eV, a Γ-centred 2×2 mesh, a dipole correction, and Gaussian smearing of 0.02 eV, extrapolated to zero. Slabs and gases were relaxed in r²SCAN+rVV10. RPBE, rev-vdW-DF2 and HSE06 are single points on the r²SCAN+rVV10 structures and lattice, and of those only rev-vdW-DF2 has dispersion. The cell keeps the untreated lattice, so a modified layer can be strained. Energies have no zero-point, thermal or spin–orbit terms, and none is a barrier. Each slab's energy had a search for lower electronic states, spin-polarised ones included (a lighter one in HSE06). Each gas is the lowest of a few shapes, in each functional's own lowest spin, which needn't be the measured ground state.", "starting_surface": "Mg₄₈O₄₈, over 140.8 Å². The slab was cut from the bulk crystal, with 3 planes, of which the lowest is held. Its back is bare and relaxed.", "search": "Basin hopping with short anneals, on the learned potentials PET-MAD-XS and PET-MAD-S (1.6), which have no spin, tried 6,800 structures, with the added atoms on the surface, in its bonds and beneath it. The surface's own atoms could move, but none was added or lost beyond the exchange, which fixes only the net composition. A structure didn't count if a molecule had come off, if two like added atoms had bonded, if one lay among the held atoms, or if it stood over 6 Å above the starting top. DFT calculated 1 of them and relaxed 1, with PET-MAD-S choosing the optimiser's steps. The lowest in this cell needn't be the real surface's form, nor one that it can reach.", "known_errors": "This surface's values haven't been checked against measurements. On elemental metals, r²SCAN+rVV10 overbound 14 measured adatoms by a mean 12% of their bonds (0.41 eV), and RPBE erred by 5%. Against nine measured enthalpies of reactions among main-group gases, the bare electronic energies were off by a mean 2% (0.16 eV) in r²SCAN+rVV10, 8% in RPBE, 5% in rev-vdW-DF2 and 2% in HSE06. Against four of tungsten's fluorides, which also lack spin–orbit coupling, r²SCAN+rVV10 overbound by a mean 7% (0.9 eV). Removal energies haven't been checked against measurements, and aren't etch rates. They can jump by several eV between coverages, with how well the hole heals. Of about 1,600 whose remaining atoms another calculation also reached, a fifth were over 10% lower with the rest in its lowest known form. RPBE's removal energies can be far below the others'. In one test each on Si, TiN and HfO₂, relaxing the slabs in RPBE at its own volume raised them by 1, 5 and 19% (up to 0.65 eV), which closed under a fifth of that difference. A second search, twice as hard and from another seed, ended over 0.05 eV a cell above or below the first in 3 of 78 plain overlayers, and in 33 of 76 rebuilt layers. Those 33 differed by a median 3% of the mean reaction energy (0.04 eV), and four by over 10%. On the same structures and one k-point, VASP differed from our DFT code by a mean 0.7% in both 173 reaction energies (0.01 eV) and 100 removal energies (0.03 eV).", "lowest_structure_in_r²SCAN+rVV10": "The added atoms lie on the surface, and break none of its back bonds.", "reaction_energies_eV (negative is downhill)": [{"reaction": "O(surface) + H₂S(g) → S(surface) + H₂O(g)", "mean_from_the_starting_surface": {"r²SCAN+rVV10": 0.15, "RPBE": 0.27, "rev-vdW-DF2": 0.29, "HSE06": 0.02}, "methods_on_its_sign": "too near zero to tell"}, {"reaction": "O(surface) + 1/2 S₂(g) → S(surface) + 1/2 O₂(g)", "mean_from_the_starting_surface": {"r²SCAN+rVV10": 1.82, "RPBE": 1.87, "rev-vdW-DF2": 1.94, "HSE06": 1.7}, "methods_on_its_sign": "they agree"}], "the_modified_layer": {"about": "All in r²SCAN+rVV10, as means over each group. For the surface's own atoms, two numbers are the values before and after the modification. Bonds are judged by distance. A back bond joins two of the starting surface's atoms, other than H and terminal groups, and counts as broken once it's 25% longer or another atom has gone into it. ICOHP (more negative for a stronger covalent bond, and not a bond energy) and the bond order ICOBI come from our DFT code's own, still provisional projection, and compare only between bonds of the same elements. Bader's charges are left out where their basins are in doubt. Löwdin's depend on the projection, and show only trends.", "added_atoms": [{"atoms": "1 S, bonded to 4 Mg", "height_over_those_Å": 1.02, "Bader_charge_e": -1.68, "Löwdin_charge_e": -1.27, "S–Mg": {"length_Å": 2.446, "ICOHP_eV": -1.58, "ICOBI": 0.22}}], "lowest_and_highest_added_atom_over_the_starting_top_Å": [1.06, 1.06], "mean_distance_to_the_nearest_like_added_atom_Å": {"S": 11.87}, "the_surface's_atoms": [{"atoms": "4 Mg, bonded to 1 S of the added atoms", "rise_Å": 0.08, "Bader_charge_e": [1.74, 1.73], "change_of_Löwdin_charge_e": -0.03, "back_bonds_an_atom": {"before": 5.0, "kept": 4.0, "lost_in_the_exchange": 1.0}, "kept_back_bonds": {"to": "O", "length_Å": [2.094, 2.104], "ICOHP_eV": [-1.36, -1.32], "ICOBI": [0.159, 0.153]}}], "broken_back_bonds_in_the_cell": 0}, "levels_eV": {"about": "The edges are the highest filled and lowest empty levels on the mesh, from the vacuum over the top face. The whole slab's are often states of its untreated back, so the upper half's take only levels with a third or more of their weight above about the starting slab's middle, and can jump by 1 eV or more as a level crosses that share. They are a thin slab's, which may be surface states, and aren't the bulk's ionisation energy or electron affinity.", "edges": {"r²SCAN+rVV10": {"before": {"whole_slab": [-5.46, -1.36], "upper_half": [-5.46, -1.36]}, "after": {"whole_slab": [-5.48, -1.75], "upper_half": [-5.48, -1.24]}}, "HSE06": {"before": {"whole_slab": [-6.11, -1.23], "upper_half": [-6.11, -1.23]}, "after": {"whole_slab": [-6.02, -1.62], "upper_half": [-6.02, -1.14]}}}, "rise_of_the_vacuum_level_over_the_held_atoms'_potential": {"r²SCAN+rVV10": 0.47, "RPBE": 0.45, "rev-vdW-DF2": 0.44, "HSE06": 0.49}}, "other_structures": {"others_that_r²SCAN+rVV10_relaxed_to_within_0.01_to_0.2_eV_a_cell": 0}, "structure": {"about": "Relaxed in r²SCAN+rVV10, in Cartesian Å, and without its 32 deepest atoms.", "cell": [[11.866, 0.0, 0.0], [0.0, 11.866, 0.0], [0.0, 0.0, 24.0]], "added": ["S 7.40 10.38 7.31"], "others": ["Mg 8.97 8.80 6.29", "Mg 5.82 8.80 6.29", "Mg 5.82 0.08 6.29", "Mg 8.97 0.08 6.29", "O 10.39 1.50 6.24", "O 4.41 7.38 6.24", "O 10.39 7.38 6.24", "O 4.41 1.50 6.24", "O 1.46 4.44 6.24", "O 1.46 1.48 6.23", "O 1.46 7.41 6.23", "O 4.43 4.44 6.23", "O 10.36 4.44 6.23", "O 7.40 4.44 6.22", "O 1.46 10.38 6.22", "O 7.40 7.35 6.21", "O 10.42 10.38 6.21", "O 4.38 10.38 6.21", "O 7.40 1.53 6.21", "Mg 11.85 2.96 6.20", "Mg 11.85 5.92 6.20", "Mg 2.94 2.96 6.20", "Mg 2.94 5.92 6.20", "Mg 5.92 5.90 6.19", "Mg 0.00 11.85 6.19", "Mg 0.00 8.90 6.19", "Mg 2.93 11.85 6.19", "Mg 2.93 8.90 6.19", "Mg 5.92 2.98 6.19", "Mg 8.88 2.98 6.19", "Mg 8.88 5.90 6.19", "O 5.93 8.91 4.16", "O 8.86 8.91 4.16", "O 5.93 11.84 4.16", "O 8.86 11.84 4.16", "Mg 7.40 1.48 4.14", "Mg 7.40 7.41 4.14", "Mg 10.36 10.38 4.14", "Mg 4.43 10.38 4.14", "Mg 4.43 7.40 4.12", "Mg 10.37 7.40 4.12", "Mg 4.43 1.48 4.12", "Mg 10.37 1.48 4.12", "Mg 1.46 4.44 4.12", "O 2.95 5.92 4.12", "O 11.85 2.96 4.12", "O 11.85 5.92 4.12", "O 2.95 2.96 4.12", "Mg 1.46 7.41 4.12", "Mg 4.43 4.44 4.12", "Mg 1.46 1.48 4.12", "Mg 10.37 4.44 4.12", "O 5.91 5.92 4.11", "O 8.89 5.93 4.11", "O 11.85 11.87 4.11", "O 11.85 8.88 4.11", "O 2.95 11.87 4.11", "O 2.95 8.88 4.11", "O 5.91 2.96 4.11", "O 8.89 2.96 4.11", "Mg 1.46 10.38 4.11", "Mg 7.40 4.44 4.11", "Mg 7.40 10.38 4.06"]}, "run_times": ["r²SCAN+rVV10 relaxation of the starting surface in our DFT code, with other functionals' single points (96 atoms): 592 s on 16 vCPUs (AMD EPYC).", "r²SCAN+rVV10 relaxations of a gas in our DFT code, with other functionals' single points, 4 runs (2 to 3 atoms): 143 to 800 s each on 8 vCPUs (AMD EPYC).", "relaxations with the treatment undone, on the learned potential PET-MAD-S (1.6): 136 s on 16 vCPUs (AMD EPYC).", "HSE06 single points in our DFT code, from r²SCAN+rVV10's states (96 atoms): 1,001 s on 32 vCPUs (AMD EPYC 9755).", "basin hopping on the learned potentials PET-MAD-XS and PET-MAD-S (1.6), 2 runs (96 atoms): 634 to 1,027 s each on 16 vCPUs (AMD EPYC, Intel Xeon).", "r²SCAN+rVV10 relaxations of a coverage's candidates in our DFT code, with other functionals' single points (96 atoms): 294 s on 16 vCPUs (AMD EPYC).", "HSE06 single points in our DFT code, from r²SCAN+rVV10's states (96 atoms): 35 s on one H100."]}